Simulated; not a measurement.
{"formula": "Sr3CaPd", "space_group": "C2/m", "property": "plasma frequency and Fermi velocity", "method": {"name": "r²SCAN", "program": "The DFT code and BoltzTraP2 26.3.1", "known_error": "In our tests on 28 metals, its plasma frequencies missed the measured ones by 13% in the median and were mostly too high, most of all in the magnets Fe and FeSn, at 1.7 and 2.6 times the measured."}, "notes": ["BoltzTraP2 interpolated the bands from 2663 irreducible k-points. The sums over the Fermi surface are at 300 K, without spin–orbit coupling. The plasma frequency is Drude's, unscreened. All electrons are taken to have one mean free path λ, which isn't calculated. Correlations that make electrons heavier are left out."], "values": {"plasma_frequency_eV": 2.17, "rms_fermi_velocity_1e5_m_per_s": 3.37, "resistivity_times_mean_free_path_1e-16_ohm_m2": 38.5, "lowest_plasma_frequency_eV": 1.82, "highest_plasma_frequency_eV": 2.37, "resistivity_times_mean_free_path_along_best_axis_1e-16_ohm_m2": 32.8, "resistivity_times_mean_free_path_along_worst_axis_1e-16_ohm_m2": 53.6}, "structure": {"cell": {"a": 14.765, "b": 8.456, "c": 7.374, "beta": 109.84}, "sites": [["Sr", "2a", 0, 0, 0], ["Sr", "2b", 0, 0.5, 0], ["Sr", "4h", 0, 0.2396, 0.5], ["Sr", "4i", 0.2507, 0, 0.5051], ["Ca", "4e", 0.25, 0.25, 0], ["Pd", "4i", 0.1355, 0, 0.7696]], "relaxed_in": "r²SCAN", "starting_structure": "a calculated one from the Open Quantum Materials Database"}, "ground_state": {"method": "r²SCAN", "program": "dft", "energy_above_hull_meV_per_atom": 29, "magnetic_order": "none"}, "notes_on_the_results": {"notes": ["The plasma frequency is 2.37 eV along b, 2.28 at 16° from a and 1.82 at 16° from the normal to the ab plane, with a root mean square of 2.17. On their own k-mesh, these sums have 0.69 states per eV and atom at the Fermi level.", "The resistivity times λ is 32.8 × 10⁻¹⁶ Ω m² along b, 34.8 at 13° from a and 53.6 at 13° from the normal to the ab plane, with a harmonic mean of 38.5."]}, "run_times": {"this_property": ["r²SCAN single point with band energies, 10 runs (10 atoms, 120 k-points): from 16 s (bands at 376 k-points) to 3.0 min (bands at 1,331 k-points) on 16 vCPUs, summing to 9.6 min.", "BoltzTraP2, band interpolation and Boltzmann transport, 5 runs (10 atoms, 7 bands): from 3 s (55 irreducible k-points) to 33 s (2,663 irreducible k-points) on 4 vCPUs, summing to 47 s.", "Together these used 2.6 vCPU-hours."]}}